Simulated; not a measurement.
{"formula": "Y3Fe5O12", "space_group": "Ia-3d", "property": "relaxed structure and ground state", "method": {"name": "r²SCANh", "program": "dft", "in_general": "The crystal is relaxed with density functional theory in a plane-wave PAW code, using r²SCANh, a hybrid of r²SCAN with a tenth of exact exchange, with spin. DFT starts from a learned potential's guess (PET-MAD or PET-OMat) where that lies near the starting structure, and from the starting structure too where the guess goes far. A few collinear magnetic orders are tried wherever a moment survives, and the relaxation keeps the starting symmetry unless such an order lowers it. All this is at 0 K, for perfectly ordered crystals, without zero-point energy, spin–orbit coupling, a Hubbard U or long-range dispersion forces. Here r²SCAN relaxes each crystal first and searches its magnetic orders. r²SCANh then relaxes it again on a coarser k-mesh, and its energy is corrected to the usual mesh by the change that r²SCAN shows between the two. That leaves an error of about 2 meV per atom in an insulator, and up to 20 in a metal. Where both functionals give a crystal no moments and a gap of over 0.15 eV, and r²SCAN shows that the coarser mesh displaces its structure, that is corrected in the same way."}, "values": {"volume_Å3_per_atom": 11.76, "density_g_per_cm3": 5.21, "formation_energy_eV_per_atom": -2.647, "band_gap_eV": 2.74, "least_direct_gap_eV": 2.88, "magnetic_order": "ferrimagnetic", "net_spin_moment_μB_per_formula_unit": 5.0, "largest_atomic_spin_moment_μB": 3.97}, "structure": {"cell": {"a": 12.345}, "sites": [["Y", "24c", 0.125, 0, 0.25], ["Fe", "16a", 0, 0, 0], ["Fe", "24d", 0.375, 0, 0.25], ["O", "96h", 0.0271, 0.0566, 0.6506]], "relaxed_in": "r²SCANh", "starting_structure": "a measured one from the Crystallography Open Database", "before_relaxation": {"space_group": "Ia-3d", "cell": {"a": 12.375}, "sites": [["Y", "24c", 0.125, 0, 0.25], ["Fe", "16a", 0, 0, 0], ["Fe", "24d", 0.375, 0, 0.25], ["O", "96h", 0.0269, 0.057, 0.6501]]}}, "measured": ["Measured at an unlisted temperature: a = 12.375 Å (Nakatsuka et al., Acta Crystallographica B, 1995; COD 2101364). The relaxed volume is 0.7% smaller. In the measured cell, the relaxed fractional coordinates put every atom within 0.01 Å of its measured place."], "notes_on_the_results": {"notes": ["Relaxed Y₃Fe₅O₁₂: space group Ia-3d, 80 atoms in the primitive cell, 11.76 Å³ per atom, 5.21 g/cm³", "Neighbours: Y has 8 O (4 at 2.35 and 4 at 2.43 Å). Fe1 has 6 O at 2.01 Å [FeO₆ octahedron, angles 84 to 96°]. Fe2 has 4 O at 1.86 Å [FeO₄ tetrahedron, angles 99 to 115°]. O has 2 Fe at 1.86 and 2.01 Å (126° apart) and 2 Y at 2.35 and 2.43 Å. The shortest Y–Fe distance is 3.09 Å, Fe–Fe 3.45 Å and Y–Y 3.78 Å.", "Formation energy: −2.647 eV per atom, from hcp Y (space group P6_3/mmc, ferromagnetic in the lowest state that our search found in r²SCANh, unlike the real metal; the moments lower it by about 75 meV per atom), ferromagnetic bcc Fe (space group Im-3m) and O₂ molecules.", "Magnetism: undecided, since a doubled cell would be over our limit of 80 atoms, and so no order that alternates from cell to cell was tried. The results here are for the lowest order that was found without doubling the cell, which is ferrimagnetic, with a net moment of 5.00 μB per formula unit (μ₀M = 0.248 T). That doubt is from r²SCAN's search. Spins are opposed in all of the Fe1–Fe2 pairs at 3.45 Å and in none of the Fe2–Fe2 pairs at 3.78 Å. The moments within atomic spheres, whose radii are about 0.4 of each atom's shortest bond and so grow with it, are Fe1 −3.97, Fe2 3.69, O 0.08 μB. r²SCAN searched the magnetic orders from 78 collinear starts, and its best with opposed spins was then relaxed in r²SCANh, as were parallel spins. In r²SCANh it lies 207 meV per Fe below them. In r²SCAN itself, the best order with opposed spins lies 280 meV per Fe below parallel spins.", "r²SCAN had relaxed the crystal to 11.78 Å³ per atom.", "Band gap (r²SCANh): 2.74 eV, from the top of the valence bands at Γ in the majority spin to the bottom of the conduction bands at Γ in the other. The least direct gap within one spin is 2.88 eV, at Γ. On this structure r²SCAN's gap is 1.51 eV, and its least direct gap within one spin is 1.65 eV."]}, "run_times": {"this_calculation": ["The learned potential PET-OMat, first guess at the structure, which DFT may not use (80 atoms): 10 s on 4 vCPUs (Intel Xeon).", "r²SCAN single point, 83 runs (80 atoms): from 16 s (3×3×3 k-mesh, light settings) to 8.5 min (3×3×3 k-mesh, spin-polarised, light settings) on 16 vCPUs, summing to 3.3 h.", "r²SCAN single point, 2 runs (80 atoms, 2 k-points, spin-polarised): 94 to 98 s each on 4 vCPUs (Intel Xeon).", "r²SCAN relaxation, 2 runs (80 atoms, 3×3×3 k-mesh, spin-polarised): 2.8 min (5 steps) and 3.7 min (6 steps) on 16 vCPUs (AMD EPYC).", "r²SCANh single point, 5 runs (80 atoms, spin-polarised): from 6.9 min to 11 min (both of those: 2 k-points) on 32 vCPUs (Intel Xeon), summing to 41 min.", "PBEsol+U single point, 2 runs (80 atoms, 2×2×2 k-mesh, spin-polarised): 2.2 to 2.4 min each on 4 vCPUs (Intel Xeon).", "r²SCANh relaxation, 2 runs (80 atoms, 2 k-points, spin-polarised, 4 steps): 25 to 29 min each on 32 vCPUs (Intel Xeon).", "r²SCAN single point with band energies, 3 runs (80 atoms, 4×4×4 k-mesh, spin-polarised): from 2.2 min (bands at 8 k-points) to 4.5 min (bands at 2 k-points) on 16 vCPUs, summing to 8.8 min.", "Together these used 109 vCPU-hours."]}}